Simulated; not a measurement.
{"formula": "C13H14Cl2SiZr", "space_group": "P-1", "property": "refractive index and optical absorption", "method": {"name": "r²SCAN+rVV10 by independent particles, moved to HSE06's gap, without excitons, local fields, phonons or spin–orbit coupling", "program": "dft", "known_error": "In our tests on three crystals of molecules or rare-gas atoms the refractive index was 6 to 9% too high, partly because their relaxed cells are denser than the measured ones."}, "notes": ["The onsets rest on HSE06's gap, which is too narrow in such crystals, and leave out excitons, which lower a real edge and so take back much of that error, or reverse it. In our two tests, that gap lay 0.3 and 0.4 eV above the measured edge of absorption.", "The remaining notes are on the crystal's structure and ground state.", "In a crystal of molecules, the gap in r²SCAN+rVV10 was typically 35 to 45% narrower than by G₀W₀ in our tests."], "values": {"refractive_index_at_long_wavelengths": 1.83, "electronic_permittivity": 3.36, "refractive_index_at_589_nm": 1.88, "refractive_index_at_589_nm_by_polarisation": {"at 15° from b": 1.87, "at 33° from a": 1.88, "at 26° from c": 1.89}, "birefringence_at_long_wavelengths": 0.031, "birefringence_at_589_nm": 0.028, "abbe_number": 25, "onset_of_direct_absorption_at_1_per_μm_eV": 3.73, "onset_above_band_gap_eV": 0.03, "onset_of_direct_absorption_at_10_per_μm_eV": 4.29, "direct_absorption_at_589_nm_per_μm": 0, "efficiency_of_an_ideal_solar_cell_0.5_μm_thick_by_direct_absorption_percent": 0.5}, "structure": {"cell": {"a": 7.395, "b": 8.551, "c": 10.683, "alpha": 86.42, "beta": 81.16, "gamma": 88.75}, "sites": [["Zr", "2i", 0.1664, 0.2373, 0.1608], ["Si", "2i", 0.3507, 0.2157, 0.4268], ["C", "2i", 0.0791, 0.5218, 0.2084], ["C", "2i", 0.086, 0.4331, 0.3246], ["C", "2i", 0.1059, 0.9425, 0.2013], ["C", "2i", 0.1069, 0.0116, 0.3187], ["C", "2i", 0.2572, 0.527, 0.1399], ["C", "2i", 0.2702, 0.3845, 0.3298], ["C", "2i", 0.2831, 0.9534, 0.1324], ["C", "2i", 0.2901, 0.2149, 0.6031], ["C", "2i", 0.2875, 0.0631, 0.3243], ["C", "2i", 0.3744, 0.4403, 0.2123], ["C", "2i", 0.3945, 0.0296, 0.2059], ["C", "2i", 0.4164, 0.7569, 0.5319], ["C", "2i", 0.4792, 0.2956, 0.5977], ["H", "2i", 0.0115, 0.1057, 0.831], ["H", "2i", -0.0115, 0.0255, 0.3907], ["H", "2i", 0.0301, 0.5948, 0.6031], ["H", "2i", 0.042, 0.4275, 0.8239], ["H", "2i", 0.1709, 0.2778, 0.6488], ["H", "2i", 0.2931, 0.0972, 0.6492], ["H", "2i", 0.2963, 0.5838, 0.0469], ["H", "2i", 0.3257, 0.9132, 0.0386], ["H", "2i", 0.3239, 0.6722, 0.5872], ["H", "2i", 0.3411, 0.8663, 0.5184], ["H", "2i", 0.4518, 0.7368, 0.321], ["H", "2i", 0.4606, 0.4227, 0.5937], ["H", "2i", 0.4622, 0.9433, 0.822], ["H", "2i", 0.4802, 0.5789, 0.8159], ["Cl", "2i", 0.16, 0.7661, 0.8569], ["Cl", "2i", 0.2962, 0.2593, 0.9367]], "relaxed_in": "r²SCAN+rVV10", "starting_structure": "a measured one from the Crystallography Open Database"}, "ground_state": {"method": "r²SCAN+rVV10", "program": "dft", "energy_above_hull_meV_per_atom": 156, "magnetic_order": "none"}, "notes_on_the_results": {"notes": ["Every transition is moved up by 0.76 eV, which makes the least direct gap 3.71 eV, as in HSE06. That is also its band gap, to within 0.02 eV.", "The transition across r²SCAN+rVV10's least direct gap, at Γ, is weak: its Kane energy 2|p|²/m is 0.17 eV, as a mean over polarisations. That is summed over the 2 transitions within about 0.03 eV of the lowest. The first transition at that point whose mean Kane energy is 1 eV or more lies 1.65 eV higher.", "Some polarisation reaches 1 per μm at 3.71 eV, and at 4.27 eV all of them do, a spread of 0.56 eV. The first polarisation lies at 3° from b and the last at 17° from b, 14° apart. In between, the strongest absorption falls back to 0.45 per μm, at 4.18 eV.", "Up to 11 eV, the mean ε₂, smoothed by 0.1 eV, has 6 peaks, of which the lowest in energy and the most prominent are 0.49 at 3.9 eV, 1.3 at 4.4 eV, 3.6 at 6.4 eV and 4.2 at 7.8 eV."]}, "run_times": {"this_property": ["HSE06 single point with band energies (62 atoms, 18 k-points, bands at 6 k-points): 85 s on 32 vCPUs (Intel Xeon).", "r²SCAN+rVV10 single point with independent-particle optics (62 atoms, 30 k-points, 263 bands, k·p interpolation between the k-points): 41 s on 16 vCPUs (AMD EPYC).", "r²SCAN+rVV10 single point with independent-particle optics (62 atoms, 30 k-points, 1 k-point for the optics, 99 empty bands): 21 s on 16 vCPUs (AMD EPYC).", "Together these used 62 vCPU-minutes."]}}